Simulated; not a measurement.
{"formula": "Na2CrTi3(PO4)6", "space_group": "P1", "property": "orbital make-up of the electronic states", "method": {"name": "r²SCAN+U (U = 1 eV on Cr and 1.4 eV on Ti), with Löwdin's projections of the states", "program": "our DFT code", "known_error": "In our tests on eleven compounds of Cr to Ni, VASP's U, which acts on other orbitals than our DFT code's, gave the d states 1 to 9 points more of the valence edge, in one made the lowest empty state another band's, and moved the d states' centre up by up to 0.4 eV and the anion's p down by up to 0.6 in the five where those were compared, while another choice of orbitals often changes a share by 10 to 60% of itself."}, "notes": ["Our DFT code projects the states on free atoms' orbitals, made orthogonal by Löwdin's method, and our own script averages over energy, so counts and shares are approximate.", "A shell's centre is the mean energy of the middle 80% of its filled states, over all its element's atoms, and its marks are the means around their 10% and 90% points. Its count includes its share of the bonds, so a formally empty shell has one too.", "What a shell has below the lowest energy that is counted, as in the 2s bands of N, O and F, is left out, so its count can be short.", "Energies are from the valence-band top, and states are counted down to −12 eV. A shell may have gaps between its marks, so its centre is a mean and needn't be a level. Weight in a distant band can pull a mark far out, and the centre too.", "The U lowers the filled states of the shell that it acts on and raises the empty ones, so these figures depend on its size.", "The shares of the highest filled and the lowest empty state are means over any states that are degenerate with them. Those within 0.3 eV can differ, since a flatter band nearby can outweigh that state.", "The rest of the states lies in shells that aren't named, such as most elements' outer s, or in no orbital, as between the atoms. Most metals' empty p shells aren't projected on, so their neighbours' counts and shares take in part of that weight.", "The remaining notes are on the crystal's structure and ground state.", "r²SCAN+U can choose the wrong magnetic order, or give one to a crystal that really has none.", "With a U, an order of the d orbitals can distort a crystal far more than it really does."], "caution": "The crystal's structure or ground state is in some doubt; see the notes after the results.", "values": {"filled_shells": {"Cr 3d": {"electrons_per_atom": 3.9, "centre_eV": -3.26, "lower_mark_eV": -6.8, "upper_mark_eV": -0.3}, "Ti 3d": {"electrons_per_atom": 1.9, "centre_eV": -4.18, "lower_mark_eV": -7.4, "upper_mark_eV": -1.5}, "P 3p": {"electrons_per_atom": 1.0, "centre_eV": -5.38, "lower_mark_eV": -6.5, "upper_mark_eV": -2.5}, "O 2p": {"electrons_per_atom": 5.0, "centre_eV": -3.1, "lower_mark_eV": -6.7, "upper_mark_eV": -0.7}}, "shares_within_0.3_eV_of_the_valence_band_top_percent": {"O 2p": 85, "Cr 3d": 13, "Ti 3d": 1, "the rest": 2}, "shares_within_0.3_eV_of_the_conduction_band_bottom_percent": {"Cr 3d": 55, "O 2p": 39, "P 3p": 1, "Ti 3d": 1, "the rest": 4}, "shares_of_the_highest_filled_state_percent": {"O 2p": 99, "the rest": 1}, "shares_of_the_lowest_empty_state_percent": {"Cr 3d": 57, "O 2p": 35, "Ti 3d": 2, "P 3p": 2, "the rest": 4}, "other_spins_edge_below_the_valence_band_top_eV": 0.03, "other_spins_edge_above_the_conduction_band_bottom_eV": 1.87, "top_and_bottom_have_opposite_spins": false}, "structure": {"cell": {"a": 8.496, "b": 8.501, "c": 8.718, "alpha": 119.07, "beta": 90.03, "gamma": 119.83}, "sites": [["Na", "1a", 0, 0, 0], ["Na", "1a", 0.499, 0.0023, 0.5021], ["Cr", "1a", 0.6438, 0.2913, 0.9327], ["Ti", "1a", 0.1445, 0.292, 0.4333], ["Ti", "1a", 0.3561, 0.716, 0.0687], ["Ti", "1a", 0.8576, 0.7146, 0.5685], ["P", "1a", 0.0332, 0.7874, 0.248], ["P", "1a", 0.2549, 0.7952, 0.7499], ["P", "1a", 0.4629, 0.4981, 0.2458], ["P", "1a", 0.5388, 0.5013, 0.7535], ["P", "1a", 0.7506, 0.2163, 0.2483], ["P", "1a", 0.96, 0.2175, 0.7527], ["O", "1a", 0.0044, 0.7961, 0.4248], ["O", "1a", 0.0609, 0.9874, 0.2632], ["O", "1a", 0.0819, 0.8084, 0.7414], ["O", "1a", 0.132, 0.4222, 0.9234], ["O", "1a", 0.2113, 0.5842, 0.5751], ["O", "1a", 0.2178, 0.7974, 0.2361], ["O", "1a", 0.2796, 0.3377, 0.2591], ["O", "1a", 0.2915, 0.7957, 0.9223], ["O", "1a", 0.3677, 0.3684, 0.5816], ["O", "1a", 0.4279, 0.9855, 0.7574], ["O", "1a", 0.4414, 0.6626, 0.2384], ["O", "1a", 0.4893, 0.3574, 0.0668], ["O", "1a", 0.5078, 0.6389, 0.928], ["O", "1a", 0.5571, 0.3346, 0.7615], ["O", "1a", 0.5778, 0.0228, 0.2397], ["O", "1a", 0.6321, 0.63, 0.4177], ["O", "1a", 0.7076, 0.2102, 0.0736], ["O", "1a", 0.7226, 0.6591, 0.7392], ["O", "1a", 0.7761, 0.2096, 0.7671], ["O", "1a", 0.7933, 0.424, 0.4244], ["O", "1a", 0.862, 0.5861, 0.0766], ["O", "1a", 0.9228, 0.2025, 0.2549], ["O", "1a", 0.9321, 0.0189, 0.7397], ["O", "1a", 0.9902, 0.2121, 0.5774]], "relaxed_in": "r²SCAN+U (U = 1 eV on Cr and 1.4 eV on Ti)", "starting_structure": "a calculated one from the Materials Project"}, "ground_state": {"method": "r²SCAN+U", "program": "our DFT code", "energy_above_hull_meV_per_atom": 11, "magnetic_order": "ferromagnetic", "kind_of_order_is_decided_in_this_method": false}, "notes_on_the_results": {"notes": ["The remaining notes are on the crystal's structure and ground state.", "The crystal's structure is within 0.1 Å of space group R3.", "The crystal's relaxation began in space group R3 with 36 atoms in the primitive cell, and didn't keep that symmetry.", "The magnetic order is undecided, since the lowest states are too close to rank with confidence. The spins lie 8.5 Å or more apart and hardly couple, so they would be paramagnetic at all but the lowest temperatures.", "The electrons with a U may settle in several states, and this is the lowest that a search found in this cell.", "In our tests on oxides of tetravalent or pentavalent Cr, so narrow a gap in r²SCAN with a U was typically a quarter of HSE06's. So it may be several times too narrow, though the only one that we could set against measurement was too wide."]}, "run_times": {"this_property": ["Our DFT code, r²SCAN+U single point with density of states (36 atoms, 100 k-points, 576-point k-mesh for the density of states, spin-polarised): 16 min on 16 vCPUs (Intel Xeon)."]}}